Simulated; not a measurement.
{"formula": "ZnFeI4", "space_group": "I-4", "property": "magnetic ground state among collinear orders", "method": {"name": "r²SCAN+U+rVV10 (U = 2.5 eV on Fe)", "program": "dft", "known_error": "On oxides and halides with a U in our tests, it told rightly whether a magnet has a net moment or is an antiferromagnet in 158 of 184, missed measured ordered moments by 0.3 μB on average, and gave an order to 10 of 11 that really have none. Its competing phases and elements may have used any of our builds. Put on one zero, their energies agreed within 0.13 meV per atom in nine of ten, but about one magnetic run in fifty ended in another state."}, "notes": ["The moments are spins alone, and a site's is that within a sphere whose radius is about 0.4 of its atom's shortest bond.", "The values with spin–orbit coupling rest on a further run, with no atom moved and the spins started along c. All the others leave it out.", "In our tests on five chlorides and bromides, the gap in r²SCAN with a U was up to 1.5 eV too narrow.", "With spin–orbit coupling a gap in r²SCAN+U+rVV10 is usually too narrow, so it needn't be nearer the real one than the gap without."], "caution": "Some of these results are doubtful; see the notes after them.", "structure": {"cell": {"a": 6.107, "c": 11.84}, "sites": [["Zn", "2a", 0, 0, 0], ["Fe", "2c", 0, 0.5, 0.25], ["I", "8g", 0.2558, 0.2471, 0.1234]], "relaxed_in": "r²SCAN+U+rVV10 (U = 2.5 eV on Fe)", "starting_structure": "a calculated one from the Alexandria database"}, "values": {"magnetic_order": "antiferromagnetic", "kind_of_order_is_decided_in_this_method": true, "net_moment_μB_per_formula_unit": 0.0, "site_moments_μB": {"Fe": [3.59, -3.59]}, "with_spin_orbit": {"sizes_of_spin_moments_μB": {"Fe": 3.59}}, "without_it_on_the_same_k_points": {"sizes_of_spin_moments_μB": {"Fe": 3.59}}, "list_of_orders": [{"order": "the ground state's order (spins opposed in half of the Fe–Fe pairs at 6.11 Å and half at 7.33 Å)", "energy_meV_per_magnetic_atom": -1.2}, {"order": "spins opposed in none of the Fe–Fe pairs at 6.11 Å and all at 7.33 Å", "energy_meV_per_magnetic_atom": -0.4}, {"order": "spins opposed in all of the Fe–Fe pairs at 6.11 Å and half at 7.33 Å", "energy_meV_per_magnetic_atom": -0.3}, {"order": "parallel spins", "energy_meV_per_magnetic_atom": 0}]}, "ground_state": {"method": "r²SCAN+U+rVV10", "program": "dft", "energy_above_hull_meV_per_atom": 23}, "notes_on_the_results": {"notes": ["By their coarse meshes of k-points, the list's energies can be several meV off.", "Spins are opposed in half of the Fe–Fe pairs at 6.11 Å and in half at 7.33 Å. The spins form alternating (101) layers, 5.4 Å apart. With its spins parallel, the net moment is 4.00 μB per formula unit, which counts the spin outside the spheres too.", "This is the lowest state found from eight collinear starts. The list's distances and energies, per Fe, are from rougher runs with fewer k-points, on the structure relaxed from parallel spins. With the full k-points, and relaxed only where that promised a gain, this state lies 1.2 meV per Fe below parallel spins. Relaxing this order promised next to no gain, so its structure is the one to which the parallel start relaxed. The list leaves out the state without moments, which lies at +4374.", "The electrons with a U may settle in several states, and this is the lowest that a search found in this cell."]}}